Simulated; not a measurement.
{"formula": "VNiPd", "space_group": "Pmmn", "property": "plasma frequency and Fermi velocity", "method": {"name": "r²SCAN", "program": "The DFT code and BoltzTraP2 26.3.1", "known_error": "In our tests on 28 metals, its plasma frequencies missed the measured ones by 13% in the median and were mostly too high, most of all in the magnets Fe and FeSn, at 1.7 and 2.6 times the measured."}, "notes": ["BoltzTraP2 interpolated the bands from 7492 irreducible k-points. The sums over the Fermi surface are at 300 K, without spin–orbit coupling. The plasma frequency is Drude's, unscreened. All electrons are taken to have one mean free path λ, which isn't calculated. Correlations that make electrons heavier are left out.", "These are the figures of the magnetic order that is given, and can change much with that order."], "caution": "Some of these results are doubtful; see the notes after them.", "values": {"plasma_frequency_eV": 2.83, "rms_fermi_velocity_1e5_m_per_s": 2.41, "resistivity_times_mean_free_path_1e-16_ohm_m2": 16.8, "lowest_plasma_frequency_eV": 1.88, "highest_plasma_frequency_eV": 3.31, "resistivity_times_mean_free_path_along_best_axis_1e-16_ohm_m2": 12.8, "resistivity_times_mean_free_path_along_worst_axis_1e-16_ohm_m2": 36.8}, "structure": {"origin_choice": 2, "cell": {"a": 2.697, "b": 3.523, "c": 8.069}, "sites": [["V", "2a", 0.25, 0.25, 0.2257], ["Ni", "2a", 0.25, 0.25, 0.9278], ["Pd", "2a", 0.25, 0.25, 0.6036]], "relaxed_in": "r²SCAN", "starting_structure": "a calculated one from the Open Quantum Materials Database"}, "ground_state": {"method": "r²SCAN", "program": "dft", "energy_above_hull_meV_per_atom": 37, "magnetic_order": "antiferromagnetic"}, "notes_on_the_results": {"notes": ["The plasma frequency is 3.31 eV along a, 3.09 along b and 1.88 along c, with a root mean square of 2.83. On their own k-mesh, these sums have 0.68 states per eV and atom at the Fermi level.", "The resistivity times λ is 12.8 × 10⁻¹⁶ Ω m² along a, 13.7 along b and 36.8 along c, with a harmonic mean of 16.8.", "These figures aren't quite converged: between the two densest k-meshes that were used, the lowest, the middle and the highest plasma frequency differ by 0.05, 0.17 and 0.14 eV, and their root mean square by 4%.", "The remaining notes are on the crystal's structure and ground state.", "Only some starts reach its moments, and DFT often gives such a metal moments that the real one lacks, so this one's may not be real.", "In its magnetic order, a distortion shifts atoms by up to 0.01 Å, which is averaged out in the structure that is given."]}, "run_times": {"this_property": ["r²SCAN single point with band energies, 58 runs (24 atoms, 384 k-points, spin-polarised): from 1.9 min (bands at 160 k-points) to 9.2 min (bands at 235 k-points) on 16 vCPUs, summing to 4.1 h.", "BoltzTraP2, band interpolation and Boltzmann transport, 4 runs (24 atoms, 28 bands): from 5 s (127 irreducible k-points) to 41 s (2,564 irreducible k-points) on 4 vCPUs (AMD EPYC), summing to 61 s.", "BoltzTraP2, band interpolation and Boltzmann transport (24 atoms, 28 bands, 7,492 irreducible k-points): 2.4 min on 32 vCPUs (AMD EPYC).", "Together these used 67 vCPU-hours."]}}